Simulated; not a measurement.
{"formula": "Rb2AgInBr6", "space_group": "P2_1/c", "property": "band gap", "method": {"name": "HSE06, without phonons or spin–orbit coupling, but for the values that name the coupling", "program": "dft", "known_error": "In our tests on 80 compounds of Cu or Ag, HSE06 missed the measured gap by 0.35 eV on average, and was usually too narrow."}, "caution": "The crystal's structure or ground state is in some doubt; see the notes after the results.", "values": {"band_gap_eV": 1.96, "gap_type": "direct", "valence_top_at": "Γ", "conduction_bottom_at": "Γ", "least_direct_gap_eV": 1.96, "band_gap_with_spin_orbit_eV": 1.94}, "structure": {"cell": {"a": 7.506, "b": 7.692, "c": 13.2, "beta": 124.23}, "sites": [["Rb", "4e", 0.2305, 0.0598, 0.7498], ["Ag", "2a", 0, 0, 0], ["In", "2d", 0.5, 0, 0.5], ["Br", "4e", 0.1756, 0.1972, 0.468], ["Br", "4e", 0.2768, 0.7079, 0.4734], ["Br", "4e", 0.3174, -0.004, 0.2569]], "relaxed_in": "r²SCAN+rVV10", "starting_structure": "a calculated one from the Alexandria database"}, "ground_state": {"method": "r²SCAN+rVV10", "program": "dft", "energy_above_hull_meV_per_atom": 0, "band_gap_eV": 1.35, "magnetic_order": "none"}, "notes_on_the_results": {"notes": ["The gap with spin–orbit coupling is HSE06's, less the 0.02 eV that the coupling takes from the gap in r²SCAN on this structure.", "The remaining notes are on the crystal's structure and ground state.", "Learned potentials relaxed some other structures of this formula and put them higher, and DFT didn't calculate them, so one may still be lower."]}, "run_times": {"this_property": ["HSE06 single point with band energies (20 atoms, 24 k-points, bands at 5 k-points): 46 s on 32 vCPUs (Intel Xeon).", "r²SCAN single point (20 atoms, 18 k-points): 29 s on 4 vCPUs (Intel Xeon).", "r²SCAN single point (20 atoms, 75 k-points): 14 s on 16 vCPUs (Intel Xeon).", "r²SCAN single point with band energies, 2 runs (20 atoms, 18 k-points): 11 s (bands at 26 k-points) and 12 s (bands at 68 k-points) on 16 vCPUs.", "r²SCAN+SOC single point with band energies (20 atoms, 18 k-points, with a search for the band edges over many further k-points): 18 s on 16 vCPUs (AMD EPYC).", "Together these used 41 vCPU-minutes.", "Of these, the runs added for a study of the band edges with spin–orbit coupling (methods run: r²SCAN, r²SCAN+SOC) used 17 vCPU-minutes.", "A calculation may also rest on runs that weren't added for it."]}}